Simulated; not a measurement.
{"material": "amorphous Si₅₆Al₄₄ oxynitride with 9% N", "family": "silicate glasses and oxynitrides", "design": {"base": "Al", "second": "Si", "second_percent": 56, "third": null, "third_percent": 0, "fourth": null, "fourth_percent": 0, "nitrogen": 9}, "nominal_atomic_percent": {"Al": 16.28, "N": 5.67, "O": 57.34, "Si": 20.72}, "method": "The learned potential PET-MAD-S 1.6 cooled 6 melts of about 100 atoms (starting temperature 3800 to 4400 K) at 84 to 96 K/ps, with its pressure corrected to DFT's, to 45% of their starting temperature, and then to 300 K in a few ps. r²SCAN+rVV10 then relaxed each glass's atoms and volume at 0 K. Springs kept the hot anions from pairing. So fast a quench leaves more disorder than a real glass has, and the composition may really crystallise or unmix. VASP then calculated the cells in r²SCAN+rVV10 at one k-point, without spin. A cell counts as relaxed if no force is over 0.15 eV/Å. A learned potential proposes how the ions follow a strain or a field, and directions in which it slides are pinned. That can leave one cell's modulus a fifth too high. The moduli are Voigt's averages, an upper bound. Neighbours are counted within 1.32 times the cation's usual distance to its three nearest anions, and their means are over the cations. The mean bond length averages each kind of bond's median. The formation energy is from the elements' crystals and molecules, whose runs had their own cutoff and k-meshes, with no correction. The electrons' responses are plain r²SCAN's. The spectrum is of independent electrons on a finer mesh, with the empty bands raised by HSE06's shift. Tauc's line is fitted where α is 30,000 to 200,000 per cm, and no gap is given where it ends well below the cells' lowest transitions. The index is at 633 nm, from ε∞ in a finite field, with that spectrum's dispersion.", "check_against_measurements": {"summary": "Against measurements on dense films and bulk glasses of oxides and oxynitrides, this method's mean error, and its root-mean-square error in a change, were: density 1% low and 5% (45 cases); Young's modulus 18% low and 21% (29 cases); index 1% high and 3% (34 cases); dielectric constant κ 3% low and 37% (76 cases); Tauc gap 13% low and 23% (31 cases, and 1 with no value). Over amorphous materials of all sorts, they were 1% high and 2% for 50 bond lengths, and 1% high and 13% for 53 coordination numbers. No formation energy or thermal conductivity was compared.", "properties": {"density": {"bar": "met", "least_change_taken_as_resolved": "12%"}, "Young's modulus": {"bar": "missed, with an error in a change of 21% (23% among films), against a bar of 11% and 64% for predicting no change", "least_change_taken_as_resolved": "26%"}, "refractive index": {"bar": "missed, with an error in a change of 4.1% among films, against a bar of 3.5% and 19% for predicting no change", "least_change_taken_as_resolved": "7%"}, "dielectric constant κ": {"bar": "missed, with an error in a change of 37% (45% among films), against a bar of 15% and 90% for predicting no change", "least_change_taken_as_resolved": "57%"}, "Tauc gap": {"bar": "missed, with an error in a change of 23%, against a bar of 9% and 39% for predicting no change", "least_change_taken_as_resolved": "26%"}, "mean bond length": {"bar": "missed, with an error in a change of 2.7% among films, against a bar of 2% and 22% for predicting no change", "least_change_taken_as_resolved": "4%"}, "mean coordination number": {"bar": "missed, with an error in a change of 13% (15% among films), against a bar of 10% and 69% for predicting no change", "least_change_taken_as_resolved": "17%"}}}, "density_g_per_cm3": {"mean": 2.646, "standard_error": 0.051, "cells": 6}, "youngs_modulus_gpa": {"mean": 102.425, "standard_error": 4.778, "cells": 6}, "refractive_index": {"mean": 1.598, "standard_error": 0.007, "cells": 4}, "static_dielectric_constant": {"mean": 5.87, "standard_error": 0.142, "cells": 4}, "tauc_gap_ev": {"mean": 6.021, "standard_error": 0.167, "cells": 4}, "mean_coordination": {"mean": 4.14, "standard_error": 0.047, "cells": 6}, "mean_bond_length_angstrom": {"mean": 1.712, "standard_error": 0.005, "cells": 6}, "formation_energy_ev_per_atom": {"mean": -2.832, "standard_error": 0.012, "cells": 6}, "reuss_lower_bound_on_youngs_modulus_gpa": 94.712, "neighbours": {"Al": {"N": {"number": 0.449, "median_distance_angstrom": 1.849}, "O": {"number": 3.847, "median_distance_angstrom": 1.804}}, "N": {"Al": {"number": 1.294, "median_distance_angstrom": 1.849}, "Si": {"number": 1.794, "median_distance_angstrom": 1.691}}, "O": {"Al": {"number": 1.096, "median_distance_angstrom": 1.804}, "Si": {"number": 1.27, "median_distance_angstrom": 1.623}}, "Si": {"N": {"number": 0.492, "median_distance_angstrom": 1.691}, "O": {"number": 3.524, "median_distance_angstrom": 1.623}}}, "spectrum": {"note": "Near and below the gap it includes the defect states that so fast a quench leaves.", "photon_energy_ev": [5.0, 5.5, 6.0, 6.5, 7.0, 7.5, 8.0, 8.5, 9.0], "epsilon_2": [0.001, 0.008, 0.027, 0.071, 0.178, 0.337, 0.515, 0.784, 1.05]}, "notes_on_the_results": {"remarks": ["HSE06's highest filled and lowest empty levels at Γ, which may be a defect's, lie 5.26, 5.16, 4.71, 5.14 eV apart in the cells. It puts the six levels on each side of the gap 1.05 eV further apart, on average, than r²SCAN does.", "Tauc's line is fitted to the cells' mean r²SCAN spectrum of independent electrons, raised by that much, where α is 30,000 to 200,000 cm⁻¹. α first reaches 10,000 cm⁻¹ at 6.40 eV and 100,000 cm⁻¹ at 7.90 eV.", "The cells' own indices are 1.598, 1.607, 1.577, 1.608, and those cells' mean density is 2.643 g/cm³."]}, "run_times": ["melt and quench on the learned potential PET-MAD-S 1.6 (with VASP's single points, to correct its pressure), 6 runs (100 atoms): 3,446 to 6,799 s each on 4 vCPUs (AMD EPYC, Intel Xeon).", "r²SCAN+rVV10 relaxation in VASP, 6 runs (100 atoms): 187 to 398 s each on 16 vCPUs (AMD EPYC, Intel Xeon).", "r²SCAN response to a field in VASP, 4 runs (100 atoms): 569 to 1,020 s each on 16 vCPUs (AMD EPYC, Intel Xeon).", "r²SCAN+rVV10 force constants in VASP, 4 runs (100 atoms): 376 to 492 s each on 16 vCPUs (Intel Xeon).", "r²SCAN+rVV10 elastic constants in VASP, 6 runs (100 atoms): 799 to 1,158 s each on 16 vCPUs (AMD EPYC, Intel Xeon).", "HSE06 levels in VASP, 4 runs (100 atoms): 97 to 143 s each on 16 vCPUs (AMD EPYC).", "r²SCAN optical spectrum in VASP, 4 runs (100 atoms): 344 to 546 s each on 16 vCPUs (AMD EPYC)."]}